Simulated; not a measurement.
{"formula": "Y2Ni8P", "space_group": "Amm2", "property": "plasma frequency and Fermi velocity", "method": {"name": "r²SCAN", "program": "The DFT code and BoltzTraP2 26.3.1", "known_error": "In our tests on 28 metals, its plasma frequencies missed the measured ones by 13% in the median and were mostly too high, most of all in the magnets Fe and FeSn, at 1.7 and 2.6 times the measured."}, "notes": ["BoltzTraP2 interpolated the bands from 1573 irreducible k-points. The sums over the Fermi surface are at 300 K, without spin–orbit coupling. The plasma frequency is Drude's, unscreened. All electrons are taken to have one mean free path λ, which isn't calculated. Correlations that make electrons heavier are left out.", "These are the figures of the magnetic order that is given, and can change much with that order."], "caution": "The crystal's structure or ground state is in some doubt; see the notes after the results.", "values": {"plasma_frequency_eV": 2.83, "rms_fermi_velocity_1e5_m_per_s": 2.49, "resistivity_times_mean_free_path_1e-16_ohm_m2": 16.9, "lowest_plasma_frequency_eV": 2.39, "highest_plasma_frequency_eV": 3.16, "resistivity_times_mean_free_path_along_best_axis_1e-16_ohm_m2": 13.5, "resistivity_times_mean_free_path_along_worst_axis_1e-16_ohm_m2": 22.0, "spin_polarisation_of_current_percent": 16}, "structure": {"cell": {"a": 3.861, "b": 16.03, "c": 4.817}, "sites": [["Y", "4d", 0, 0.12, 0], ["Ni", "2a", 0, 0, 0.5006], ["Ni", "2b", 0.5, 0, 0.8192], ["Ni", "4d", 0, 0.2071, 0.501], ["Ni", "4e", 0.5, 0.1166, 0.4988], ["Ni", "4e", 0.5, 0.2488, 0.7535], ["P", "2b", 0.5, 0, 0.2645]], "relaxed_in": "r²SCAN", "starting_structure": "a calculated one, made by putting other elements into a structure from the Materials Project or the Crystallography Open Database and relaxing it with the learned potential PET-OMat"}, "ground_state": {"method": "r²SCAN", "program": "dft", "energy_above_hull_meV_per_atom": 16, "magnetic_order": "ferromagnetic", "kind_of_order_is_decided_in_this_method": false}, "notes_on_the_results": {"notes": ["The plasma frequency is 3.16 eV along a, 2.88 along c and 2.39 along b, with a root mean square of 2.83.", "The resistivity times λ is 13.5 × 10⁻¹⁶ Ω m² along a, 17.2 along c and 22.0 along b, with a harmonic mean of 16.9.", "The mean plasma frequency is 2.16 eV for the majority spin and 1.83 eV for the minority spin, which add in squares. In these sums the two spins have 0.27 and 0.40 states per eV and atom, with root-mean-square velocities of 2.98 and 2.09 × 10⁵ m/s. With one relaxation time, the current's spin polarisation is 16%, in favour of the majority spin.", "The remaining notes are on the crystal's structure and ground state.", "The magnetic order is undecided, since the lowest states are too close to rank with confidence. DFT often gives a metal weak moments that the real one lacks, so this one's may not be real."]}, "run_times": {"this_property": ["r²SCAN single point with band energies, 11 runs (11 atoms, 560 k-points, spin-polarised): from 43 s (bands at 98 k-points) to 70 s (bands at 320 k-points) on 16 vCPUs (AMD EPYC), summing to 11 min.", "BoltzTraP2, band interpolation and Boltzmann transport, 4 runs (11 atoms, 16 bands): from 5 s (98 irreducible k-points) to 17 s (1,573 irreducible k-points) on 4 vCPUs (Intel Xeon), summing to 33 s.", "Together these used 2.9 vCPU-hours."]}}